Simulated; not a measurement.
{"material": "amorphous Zr₀.₈Ca₀.₂O₁.₈ on GaN", "family": "amorphous insulators on GaN and silicon carbide", "design": {"channel": "GaN", "host": "Zr", "guest": "Ca", "share": 0.2, "nitrogen": 0}, "what": "one cell of amorphous Zr₀.₈Ca₀.₂O₁.₈", "formula": "Ca7Zr28O63", "method": "Quenched from the melt with the learned potential PET-MAD, which also gave the vibrations, and relaxed with its cell in r²SCAN (our DFT code). The gap with vibrations is from one snapshot, so its difference from the gap at rest is noisy. A gap is at Γ. It passes over one filled level for every 20 anions, and up to as many empty ones that are spread over fewer than ten atoms. The optical permittivity is from r²SCAN in VASP.", "check_against_measurements": {"summary": "Barriers for holes were compared with 18 photoemission values from three groups, mostly of simple oxides on GaN. A change of insulator within one group's values was 0.63 eV off, against 1.03 eV for predicting no change, but among the metal oxides alone it was hardly better than predicting no change. Barriers for electrons failed the same check (1.6 eV off, no better than no change), and oxynitrides, the interface's own dipole and the other properties are unchecked.", "properties": {"barrier for holes": {"bar": "missed, with an error in a change of 0.63 eV, where 0.5 was allowed and predicting no change gives 1.03", "least_change_taken_as_resolved": "0.65 eV"}}, "failed": {"barrier for electrons": "an error in a change of 1.63 eV, against a bar of 0.50 and 1.60 for predicting no change"}}, "known_limit": "Against 12 measured cases on GaN and SiC, ten of this method's conduction edges were within about 0.8 eV, as often high as low. MgO's was about 3 eV too low, and that of an oxide of Al and Ti 1.5 eV too high. So a change in the barrier for electrons between insulators was no better than predicting none.", "caveats": ["By our own rule, a cell is partly crystallised if its cations' strongest Bragg peak is over half a perfect crystal's. Glassy ones have 0.15 to 0.4 of it, and some lie between.", "The hybrid's gaps of these glasses can miss those of real films by about 2 eV either way. Silica's is 9.9 eV against a measured 8.9 (Afanas'ev and Stesmans, 2000), and MgO's barriers on GaN are 2.3 eV for holes and 0.1 for electrons, against a measured 1.2 and 2.8 (Supardan and colleagues, 2019)."], "quench_ps": 13.8, "partly_crystallised": false, "density_g_cm3": 4.601, "optical_permittivity_zz": 3.973, "gap_ev": {"r2scan": 4.258, "hse06": 5.324, "dielectric_dependent_pbe0": 6.106, "dielectric_dependent_pbe0_with_vibrations": 5.834}, "cations": {"Ca": {"anions_around": 5.571, "median_bond_angstrom": 2.344}, "Zr": {"anions_around": 6.357, "median_bond_angstrom": 2.12}}, "largest_force_left_ev_angstrom": 0.027, "structure_from_learned_potential": {"lattice_angstrom": [[11.164, 0.0, 0.0], [0.0, 11.164, 0.0], [0.0, 0.0, 11.164]], "sites_fractional": [["O", 0.6184, 0.4817, 0.6658], ["O", 0.7088, 0.2569, 0.6852], ["O", 0.9772, 0.712, 0.5322], ["O", 0.5209, 0.0773, 0.8319], ["Ca", 0.4293, 0.2183, 0.9436], ["Zr", 0.1525, 0.6292, 0.6086], ["O", 0.088, 0.3816, 0.0448], ["Zr", 0.446, 0.9328, 0.7569], ["Zr", 0.036, 0.2328, 0.1437], ["O", 0.6171, 0.0974, 0.1045], ["O", 0.5238, 0.7852, 0.828], ["Zr", 0.6063, 0.3476, 0.5404], ["O", 0.841, 0.3466, 0.9513], ["O", 0.4821, 0.2925, 0.1404], ["O", 0.3491, 0.4764, 0.2722], ["Ca", 0.6994, 0.6473, 0.0656], ["O", 0.8312, 0.5933, 0.3378], ["O", 0.6982, 0.2538, 0.2551], ["Zr", 0.5449, 0.1649, 0.2655], ["Zr", 0.2465, 0.3565, 0.6618], ["O", 0.756, 0.0372, 0.3411], ["O", 0.0183, 0.1713, 0.9596], ["Zr", 0.9293, 0.0191, 0.9305], ["O", 0.7853, 0.3353, 0.4568], ["Zr", 0.1783, 0.829, 0.8638], ["Zr", 0.9968, 0.7727, 0.1093], ["Zr", 0.0116, 0.3426, 0.8773], ["O", 0.7961, 0.8683, 0.5327], ["Ca", 0.9486, 0.3525, 0.5827], ["O", 0.138, 0.3388, 0.2743], ["O", 0.0346, 0.1121, 0.2945], ["O", 0.2311, 0.704, 0.4652], ["O", 0.2948, 0.6761, 0.9352], ["Ca", 0.4072, 0.5128, 0.849], ["Zr", 0.2913, 0.3144, 0.1977], ["Zr", 0.4397, 0.7754, 0.9987], ["Zr", 0.1723, 0.5519, 0.0201], ["O", 0.3757, 0.0144, 0.6066], ["Zr", 0.7229, 0.9622, 0.1667], ["O", 0.0987, 0.9316, 0.5542], ["O", 0.5843, 0.4228, 0.3823], ["Zr", 0.6383, 0.9521, 0.4651], ["Zr", 0.7502, 0.4402, 0.3015], ["Zr", 0.5093, 0.7929, 0.2762], ["Zr", 0.8569, 0.1854, 0.3432], ["O", 0.8478, 0.8926, 0.0495], ["O", 0.1113, 0.4709, 0.5385], ["O", 0.2607, 0.0023, 0.3949], ["O", 0.2182, 0.1704, 0.1127], ["O", 0.506, 0.6036, 0.0129], ["O", 0.6958, 0.8238, 0.3227], ["O", 0.0923, 0.9162, 0.0399], ["O", 0.074, 0.7102, 0.9514], ["O", 0.5706, 0.1476, 0.465], ["O", 0.3396, 0.9174, 0.9155], ["Zr", 0.6916, 0.0944, 0.7618], ["Ca", 0.1651, 0.5332, 0.3386], ["O", 0.3266, 0.4458, 0.044], ["O", 0.5621, 0.6284, 0.2459], ["Zr", 0.4892, 0.4876, 0.1572], ["O", 0.8939, 0.4542, 0.7547], ["O", 0.0847, 0.5106, 0.8623], ["O", 0.9407, 0.1588, 0.5057], ["O", 0.0501, 0.9437, 0.8078], ["O", 0.8908, 0.6416, 0.0355], ["O", 0.2877, 0.821, 0.6969], ["O", 0.0695, 0.7255, 0.7374], ["O", 0.5366, 0.984, 0.2913], ["O", 0.7667, 0.1176, 0.9234], ["O", 0.4231, 0.3093, 0.5764], ["O", 0.9037, 0.3363, 0.2403], ["O", 0.3296, 0.3264, 0.8103], ["O", 0.8591, 0.1287, 0.1382], ["O", 0.2867, 0.5343, 0.6855], ["O", 0.3734, 0.2015, 0.3213], ["O", 0.1167, 0.6362, 0.1686], ["Zr", 0.9493, 0.8623, 0.6614], ["Zr", 0.7188, 0.4116, 0.8118], ["O", 0.848, 0.0016, 0.7498], ["O", 0.209, 0.2118, 0.532], ["O", 0.7284, 0.5813, 0.8688], ["O", 0.679, 0.4459, 0.1315], ["Zr", 0.0981, 0.0867, 0.4633], ["O", 0.6108, 0.958, 0.6513], ["Zr", 0.3791, 0.1543, 0.4954], ["Zr", 0.2892, 0.8674, 0.5163], ["Zr", 0.9257, 0.6229, 0.8563], ["Ca", 0.2277, 0.9801, 0.1807], ["O", 0.6061, 0.3203, 0.9213], ["O", 0.5983, 0.8325, 0.0999], ["O", 0.366, 0.8153, 0.1662], ["O", 0.4776, 0.8344, 0.4598], ["Ca", 0.6638, 0.6985, 0.7146], ["O", 0.0854, 0.2917, 0.724], ["O", 0.8453, 0.7554, 0.7654], ["Zr", 0.7235, 0.256, 0.0608], ["Zr", 0.8662, 0.756, 0.3982], ["O", 0.9671, 0.8323, 0.2783]]}, "structure_after_r2scan": {"lattice_angstrom": [[11.196, 0.323, -0.001], [0.323, 11.141, -0.202], [-0.001, -0.202, 11.131]], "sites_fractional": [["O", 0.5993, 0.4786, 0.6778], ["O", 0.6925, 0.2493, 0.6929], ["O", 0.0021, 0.7231, 0.5115], ["O", 0.5158, 0.0771, 0.8426], ["Ca", 0.4146, 0.2304, 0.9477], ["Zr", 0.1716, 0.6362, 0.6062], ["O", 0.0726, 0.3968, 0.0394], ["Zr", 0.4418, 0.9341, 0.7655], ["Zr", 0.0414, 0.2542, 0.143], ["O", 0.6419, 0.0827, 0.1131], ["O", 0.5248, 0.7847, 0.8328], ["Zr", 0.5946, 0.3411, 0.5497], ["O", 0.8352, 0.3489, 0.949], ["O", 0.4935, 0.2854, 0.1434], ["O", 0.352, 0.4796, 0.2707], ["Ca", 0.703, 0.625, 0.0615], ["O", 0.8087, 0.5805, 0.4045], ["O", 0.7027, 0.2559, 0.258], ["Zr", 0.562, 0.1534, 0.2685], ["Zr", 0.2411, 0.3601, 0.6578], ["O", 0.7513, 0.0384, 0.3336], ["O", 0.0266, 0.1785, 0.951], ["Zr", 0.9276, 0.0338, 0.9315], ["O", 0.7688, 0.3301, 0.4702], ["Zr", 0.1795, 0.8282, 0.8679], ["Zr", 0.996, 0.7783, 0.0976], ["Zr", 0.0084, 0.3414, 0.867], ["O", 0.8086, 0.8827, 0.5277], ["Ca", 0.9511, 0.3709, 0.5621], ["O", 0.1429, 0.355, 0.2702], ["O", 0.0466, 0.1135, 0.2884], ["O", 0.2493, 0.7057, 0.4622], ["O", 0.2969, 0.6745, 0.9349], ["Ca", 0.4223, 0.5019, 0.8389], ["Zr", 0.3022, 0.3134, 0.2088], ["Zr", 0.4401, 0.769, 0.9996], ["Zr", 0.1732, 0.5479, 0.0089], ["O", 0.3689, 0.0192, 0.6168], ["Zr", 0.7265, 0.9285, 0.1771], ["O", 0.1025, 0.9389, 0.5552], ["O", 0.5676, 0.4145, 0.3922], ["Zr", 0.6391, 0.9507, 0.4685], ["Zr", 0.7322, 0.4407, 0.3241], ["Zr", 0.5071, 0.7856, 0.2843], ["Zr", 0.8617, 0.1846, 0.3351], ["O", 0.8525, 0.9116, 0.0403], ["O", 0.1205, 0.4798, 0.539], ["O", 0.2665, 0.002, 0.3963], ["O", 0.225, 0.1846, 0.1057], ["O", 0.5065, 0.5952, 0.0141], ["O", 0.6864, 0.8119, 0.3411], ["O", 0.1021, 0.9118, 0.0441], ["O", 0.0719, 0.7076, 0.9406], ["O", 0.57, 0.1391, 0.4708], ["O", 0.337, 0.9168, 0.9232], ["Zr", 0.6824, 0.0887, 0.7649], ["Ca", 0.1685, 0.549, 0.3345], ["O", 0.327, 0.4368, 0.0443], ["O", 0.5653, 0.6159, 0.2549], ["Zr", 0.4904, 0.4816, 0.1535], ["O", 0.8891, 0.4478, 0.7485], ["O", 0.0872, 0.5051, 0.8476], ["O", 0.9416, 0.1663, 0.4998], ["O", 0.0496, 0.9458, 0.8104], ["O", 0.8868, 0.6555, 0.0207], ["O", 0.2905, 0.8205, 0.6996], ["O", 0.0746, 0.7293, 0.7313], ["O", 0.5379, 0.9753, 0.2916], ["O", 0.7624, 0.1301, 0.9207], ["O", 0.415, 0.3015, 0.5781], ["O", 0.9083, 0.3471, 0.2754], ["O", 0.319, 0.3306, 0.81], ["O", 0.88, 0.1625, 0.1287], ["O", 0.2989, 0.5339, 0.6826], ["O", 0.3828, 0.1882, 0.3159], ["O", 0.1152, 0.6409, 0.1606], ["Zr", 0.9561, 0.8663, 0.6588], ["Zr", 0.716, 0.4076, 0.8146], ["O", 0.8442, 0.997, 0.7546], ["O", 0.2094, 0.2187, 0.5194], ["O", 0.7292, 0.5835, 0.8614], ["O", 0.6838, 0.4401, 0.1406], ["Zr", 0.1006, 0.0916, 0.462], ["O", 0.6071, 0.9484, 0.656], ["Zr", 0.3783, 0.1448, 0.4918], ["Zr", 0.2911, 0.8703, 0.521], ["Zr", 0.924, 0.6224, 0.8416], ["Ca", 0.2377, 0.9929, 0.1748], ["O", 0.5939, 0.3392, 0.9255], ["O", 0.6046, 0.8118, 0.1079], ["O", 0.3699, 0.8162, 0.1683], ["O", 0.4765, 0.8382, 0.4653], ["Ca", 0.658, 0.6908, 0.7081], ["O", 0.082, 0.2911, 0.7096], ["O", 0.8469, 0.7421, 0.7328], ["Zr", 0.7198, 0.2574, 0.0629], ["Zr", 0.861, 0.7461, 0.4072], ["O", 0.8997, 0.8176, 0.2509]]}, "run_times": ["r²SCAN and HSE06 on the channel's crystal in our DFT code (4 atoms): 11 s on 16 vCPUs (Intel Xeon).", "melt, quench and vibrations of the glass with PET-MAD, 6 runs (98 atoms): 1,842 to 2,009 s each on 4 vCPUs (AMD EPYC).", "r²SCAN relaxation of the glass in our DFT code, 6 runs (98 atoms): 168 to 707 s each on 16 vCPUs (AMD EPYC, Intel Xeon).", "levels of the glass in our DFT code, once with HSE06 and twice with dielectric-dependent PBE0, 6 runs (98 atoms): 200 to 255 s each on 16 vCPUs (AMD EPYC).", "melt and quench of the insulator on the channel with PET-MAD, 10 runs (289 atoms): 650 to 1,430 s each on 16 vCPUs (AMD EPYC, Intel Xeon).", "r²SCAN relaxation of the stack in our DFT code, 10 runs (379 atoms): 449 to 1,597 s each on 16 vCPUs (AMD EPYC, Intel Xeon)."]}